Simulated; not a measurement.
{"formula": "Zr2Zn", "space_group": "I4/mmm", "property": "surface energy and work function", "of": {"face": "(0 0 1)", "termination": "Zr, with Zn at 1.77 Å beneath it as cut"}, "method": {"name": "r²SCAN on a slab", "program": "dft", "known_error": "In our r²SCAN tests, work functions were 0.2 eV too low on average and up to 0.7 (37 faces of 16 crystals), and five elements' mean surface energies within 21% of measurement; compounds' are untested."}, "notes": ["The surface stress is rough: in our test on one face of a metal, it went from 0.8 to 1.9 N/m with the mesh and the thickness.", "The cut breaks 37.0 Zr–Zr (3.15 Å) bonds per nm², for the two new faces together.", "The slab is bare and stoichiometric. A learned potential (PET-OMat) chose its cut and starting positions, from which r²SCAN relaxed it. A reconstruction may have been missed, and no other thickness was tried."], "structure": {"cell": {"a": 3.289, "c": 11.32}, "sites": [["Zr", "4e", 0, 0, 0.3439], ["Zn", "2a", 0, 0, 0]], "relaxed_in": "r²SCAN", "starting_structure": "a calculated one from the Materials Project", "slab": {"atoms": 9, "thickness_A": 17.0, "surface_cell": {"a": 3.29, "b": 3.29, "gamma": 90.0}}}, "values": {"surface_energy_J_per_m2": 2.05, "work_function_eV": 4.05, "tensile_surface_stress_averaged_over_directions_N_per_m": 2.4, "outer_atoms_move_out_from_slab_middle_A": {"Zr": -0.15}}, "ground_state": {"method": "r²SCAN", "program": "dft", "energy_above_hull_meV_per_atom": 18, "magnetic_order": "none"}, "run_times": {"this_property": ["The learned potential PET-OMat, first guess at the structure, which DFT may not use (3 atoms): 12 s on 4 vCPUs (AMD EPYC).", "The learned potential PET-OMat, screening and relaxations of candidate slabs, 4 runs (at most 112 atoms): from 19 s (1 face) to 77 s (13 faces) on 16 vCPUs, summing to 2.8 min.", "r²SCAN relaxation in a fixed cell, 2 runs (cell with vacuum): 27 s (15 atoms, 66 k-points, 5 steps) and 41 s (18 atoms, 55 k-points, 7 steps) on 16 vCPUs.", "r²SCAN single point, 2 runs (cell with vacuum): 28 s (18 atoms, 136 k-points) and 51 s (15 atoms, 153 k-points) on 16 vCPUs.", "r²SCAN single point, 4 runs: from 26 s (3 atoms, 3,468 k-points) to 44 s (9 atoms, 289 k-points, cell with vacuum) on 4 vCPUs, summing to 2.4 min.", "r²SCAN relaxation in a fixed cell (9 atoms, 121 k-points, cell with vacuum, 3 steps): 19 s on 4 vCPUs (Intel Xeon Platinum 8488C).", "Together these used 95 vCPU-minutes.", "These runs were for 3 cuts of its faces together."]}}